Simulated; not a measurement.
{"fragment": "cyclo[CCCCHCHCH]", "formula": "C6H3", "face": "Ir(111)", "about": "Part of a network of reactions for the thermal atomic layer deposition of Ir on itself. The slab was cut from the crystal at rev-vdW-DF2's lattice (a = 3.859 Å), and is 11.1 Å thick, with its lowest 67% of atoms held. In rev-vdW-DF2's tests of this slab with Cl, CO and an adatom, a finer k-mesh than the energies' moved an energy of adsorption by up to 0.02 eV (1.0%), a wider cell (where the site was the same) by 0.05 eV (2.3%), and more held layers by 0.06 eV (2.9%), where the percentages are of those energies' mean size.", "method": "Plane-wave PAW DFT. rev-vdW-DF2 made the structures and vibrations, from starts that learned potentials proposed, and r²SCAN+rVV10, optB88-vdW and RPBE are single points on those structures. optB88-vdW is close kin to rev-vdW-DF2, so their agreement shows little, and RPBE has no dispersion, so it binds large fragments too weakly. A star marks what is adsorbed. Each fragment is alone in its cell on a clean face, where a film that grows is crowded and rough. Energies are electronic, with no zero-point energy unless they say so. The slab is Ir96, with its lowest 64 atoms held, in a cell of 1.03 nm² by 30 Å, with a dipole correction. Its k-mesh is 2×2 shifted for structures and 3×3 shifted for energies, which are extrapolated from a Gaussian smearing of 0.2 eV. Each energy had a search for lower electronic states. rev-vdW-DF2's also tested for a magnet, and the other methods have spin only where it found one. Free molecules and solids were relaxed in rev-vdW-DF2 too, in cells and meshes of their own, and each method has one cutoff for them and the slab. Atoms count as bonded within 1.22 times the sum of their covalent radii plus 0.1 Å, and hollows of different stacking aren't told apart. Wavenumbers are with the slab held still, so by the reduced mass the stretch of a bond to one of its atoms is too low, by up to about half where that atom is much the lighter.", "search": "The learned potential PET-MAD relaxed 112 starts, which were made by docking it at random sites. It then tried 96 changes to the lowest. Another learned potential relaxed 144 more starts. DFT relaxed 3 of the proposed structures.", "known_errors": ["Against 9 binding energies of H, O and small molecules on Ru, Rh and Ir, derived from measurements, the mean absolute error was 0.33 eV (29% of the mean size) in rev-vdW-DF2, 0.49 (43%) in r²SCAN+rVV10, 0.33 (29%) in optB88-vdW and 0.29 (25%) in RPBE. In rev-vdW-DF2, all of them were too strong. RPBE's error is mostly that of NH₃ and two alkanes, which it binds too weakly or not at all. In rev-vdW-DF2, 7 differences between them of over 0.2 eV (0.61 on average) were 25% off, and 100% had the right sign. So rev-vdW-DF2 missed our pass mark (0.2 eV and 25%, with differences under 50% off and 85% right in sign). Trends between faces are barely tested. No measured case had a halogen, a precursor or a large ligand, or was on Mo or a compound.", "A random 75 early fragments were searched again, about three times as hard and from another seed. In rev-vdW-DF2 that found a state over 0.1 eV lower (3% of a mean formation energy) in 6 of them, by at most 0.8 eV. The larger ones among them had had about 50 to 65 starts on PET-MAD, where later ones have 112."], "first_starts_that_became_something_else_on_PET-MAD": {"cyclo[CCCCCHCH]* + H*": 3, "CCHCHCHCC*": 2, "cyclo[CCCCHCCH]* + H*": 1}, "formation_energy_eV": {"reaction": "6 CH4(g) → cyclo[CCCCHCHCH]* + 10.5 H2(g)", "rev-vdW-DF2": 7.03, "r²SCAN+rVV10": 7.83, "optB88-vdW": 7.04, "RPBE": 8.78, "range": "1.75 eV, 23% of their mean size (0.80 eV without RPBE)", "signs": "agree"}, "in_rev-vdW-DF2": {"bonded": "C to 2 Ir; C to 1 Ir (×2)", "bonds_to_the_slab_Å": {"C1–Ir(s)": [1.99, 2.15], "C2–Ir(s)": [2.07], "C9–Ir(s)": [2.07]}, "own_bonds_Å": {"C1–C2": 1.42, "C2–C3": 1.41, "C3–H4": 1.09, "C3–C5": 1.41, "C5–H6": 1.09, "C5–C7": 1.41, "C7–H8": 1.09, "C1–C9": 1.42, "C7–C9": 1.41}, "bader_charge_e": -0.43, "bader_charges_e": {"C1": -0.25, "C2": -0.16, "C3": 0.0, "H4": 0.05, "C5": -0.01, "H6": 0.04, "C7": 0.0, "H8": 0.05, "C9": -0.16}, "work_function_eV": {"clean": 5.75, "with_it": 5.09}, "d_band_centre_of_the_bonded_atoms_when_clean_eV": -2.13, "largest_move_of_a_slab_atom_Å": 0.24, "wavenumbers_cm-1": "65 107 192 254 288 342 440 444 625 643 683 729 841 941 958 986 1019 1098 1144 1270 1281 1347 1441 1450 3069 3089 3094", "poses_and_their_eV_above_it_on_the_structures_mesh": [["C to 2 Ir; C to 1 Ir (×2)", 0.0], ["C to 2 Ir (×2); C to 1 Ir", 0.01], ["C to 2 Ir (×3); C to 1 Ir (×3)", 0.2]], "structure_Å": "C1 0.00 0.00 1.49; C2 1.34 0.22 1.92; C3 1.66 -0.40 3.14; H4 2.65 -0.30 3.60; C5 0.70 -1.25 3.74; H6 0.97 -1.73 4.68; C7 -0.52 -1.63 3.14; H8 -1.12 -2.43 3.58; C9 -0.88 -1.03 1.92; Ir(s) 0.79 -1.31 -0.02; Ir(s) -0.63 1.15 -0.01; Ir(s) 2.17 1.07 0.23; Ir(s) -2.01 -1.31 0.21"}, "run_times": ["a search for a fragment's poses with the learned potential PET-MAD (105 atoms): 874 s on 16 vCPUs (AMD EPYC).", "relaxations with a learned potential, and not DFT (105 atoms): 23 s on one shared H100.", "rev-vdW-DF2 relaxation of a slab, 4 runs (96 to 105 atoms): 58 to 264 s each on 16 vCPUs (AMD EPYC).", "rev-vdW-DF2 single point on a slab, with a search for lower electronic states, 3 runs (96 to 105 atoms): 37 to 804 s each on 16 vCPUs (AMD EPYC).", "r²SCAN+rVV10 single point on a slab, with a search for lower electronic states, 2 runs (96 to 105 atoms): 276 to 431 s each on 16 vCPUs (AMD EPYC).", "optB88-vdW single point on a slab, with a search for lower electronic states, 2 runs (96 to 105 atoms): 70 to 132 s each on 16 vCPUs (AMD EPYC).", "RPBE single point on a slab, with a search for lower electronic states, 2 runs (96 to 105 atoms): 52 to 88 s each on 16 vCPUs (AMD EPYC).", "rev-vdW-DF2 force constants of an adsorbate by finite differences in the DFT code, 2 runs (105 atoms): 982 to 1,206 s each on 16 vCPUs (AMD EPYC)."]}